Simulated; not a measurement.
{"formula": "SrEr2S4", "space_group": "Pnma", "property": "effective masses", "method": {"name": "r²SCAN without spin–orbit coupling or phonons, as the bare bands' conductivity masses, averaged over each edge's carriers at 300 K", "program": "Our DFT code and BoltzTraP2 26.3.1", "known_error": "We have no test with 4f electrons in the core, and in our tests against HSE06 with spin–orbit coupling, r²SCAN's mean masses were 8% off for the electrons of 12 semiconductors and 13% off for the holes of nine, which were mostly too light."}, "notes": ["A carrier's mass is the harmonic mean over directions.", "The distance to the next band is the least at one k-point, among the states within 0.1 eV of the edge.", "Real 4f levels, which are left out, can lie within the gap, and then take the place of a band edge.", "The remaining notes are on the crystal's structure and ground state.", "Er is calculated as trivalent, with its 4f electrons held in the core, so their moment and levels are left out. Its PAW file is pslibrary's, regenerated with an added f projector that was set by agreement with VASP.", "The gap in r²SCAN is usually too narrow, but the 4f levels that are left out, above all Pr's and Tb's, can really lie inside a wide gap, and make the real one narrower still."], "structure": {"cell": {"a": 11.975, "b": 3.95, "c": 14.222}, "sites": [["Sr", "4c", 0.2412, 0.25, 0.1627], ["Er", "4c", 0.0649, 0.25, 0.3895], ["Er", "4c", 0.0819, 0.25, 0.8999], ["S", "4c", 0.0867, 0.25, 0.5773], ["S", "4c", 0.2941, 0.25, 0.8288], ["S", "4c", 0.3722, 0.25, 0.5276], ["S", "4c", 0.475, 0.25, 0.2841]], "relaxed_in": "r²SCAN", "starting_structure": "a calculated one from the Materials Project"}, "values": {"electron_mass_mₑ": 0.51, "electron_masses_by_direction_mₑ": {"along b": 0.3, "along c": 0.66, "along a": 1.0}, "electron_density_of_states_mass_mₑ": 0.58, "effective_density_of_conduction_states_at_300_K_per_cm3": 1.1e+19, "conduction_bottom_at": "Γ", "distance_to_the_next_conduction_band_eV": 0.3, "hole_mass_mₑ": 0.95, "hole_masses_by_direction_mₑ": {"along a": 0.49, "along c": 1.4, "along b": 2.5}, "hole_density_of_states_mass_mₑ": 1.4, "effective_density_of_valence_states_at_300_K_per_cm3": 4.1e+19, "valence_top_at": "Γ", "distance_to_the_next_valence_band_eV": 0.06}, "ground_state": {"method": "r²SCAN", "program": "our DFT code", "energy_above_hull_meV_per_atom": 0, "magnetic_order_without_4f_moments": "none"}, "run_times": {"this_property": ["Our DFT code, r²SCAN single point with band energies, 6 runs (28 atoms, 12 k-points): from 16 s (bands at 28 k-points) to 1.8 min (bands at 320 k-points) on 16 vCPUs (AMD EPYC), summing to 5.8 min.", "Our DFT code, r²SCAN single point with band energies (28 atoms, 12 k-points, bands at 1 k-point): 23 s on 4 vCPUs (AMD EPYC).", "BoltzTraP2, band interpolation and Boltzmann transport (28 atoms, 9 bands, 416 irreducible k-points): 16 s on 4 vCPUs (AMD EPYC).", "Together these used 96 vCPU-minutes."]}}